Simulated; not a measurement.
{"step": "SiF2N(CH3)2* → SiFN(CH3)2* + F*", "face": "CoSi(100)", "about": "Part of a network of reactions for the thermal atomic layer deposition of CoSi on itself. The slab was cut from the crystal at rev-vdW-DF2's lattice (a = 4.419 Å), and is 7.5 Å thick, with its lowest 50% of atoms held and Co and Si outermost. In rev-vdW-DF2 it had the lowest surface energy, by only 1 to 3%, of 29 endings of 6 low-index faces that aren't polar, each in its smallest cell, at chemical potentials midway between those of the film's equilibria with its two neighbouring solids. In rev-vdW-DF2's tests of this slab with Cl, CO and an adatom, a finer k-mesh than the energies' moved an energy of adsorption by up to 0.008 eV (0.5%), a wider cell (where the site was the same) by 0.005 eV (0.3%), and more held layers by 0.01 eV (0.7%), where the percentages are of those energies' mean size. The clean slab has no moment in rev-vdW-DF2, but r²SCAN+rVV10 has a magnetic state that is 20 meV an atom lower, which isn't used.", "method": "Plane-wave PAW DFT in our DFT code. rev-vdW-DF2 made the structures and vibrations, from starts that learned potentials proposed, and r²SCAN+rVV10, optB88-vdW and RPBE are single points on those structures. optB88-vdW is close kin to rev-vdW-DF2, so their agreement shows little, and RPBE has no dispersion, so it binds large fragments too weakly. A star marks what is adsorbed. Each fragment is alone in its cell on a clean face, where a film that grows is crowded and rough. Energies are electronic, with no zero-point energy unless they say so. The slab is Co48Si48, with its lowest 48 atoms held, in a cell of 1.17 nm² by 25 Å, with a dipole correction. Its k-mesh is 2×2 shifted for structures and 3×3 for energies, which are extrapolated from a Gaussian smearing of 0.2 eV. Each energy had a search for lower electronic states. rev-vdW-DF2's also tested for a magnet, and the other methods have spin only where it found one. Wavenumbers are with the slab held still, so by the reduced mass the stretch of a bond to one of its atoms is too low, by up to about half where that atom is much the lighter. Reactants and products are each at their lowest found, and apart, from runs that aren't among those timed here. Atoms count as bonded within 1.22 times the sum of their covalent radii plus 0.1 Å, and hollows of different stacking aren't told apart.", "search": "The learned potential PET-MAD began 18 scans and 40 guesses with the bonds half made, and refined the lowest, which it also tried at 24 other places. Another learned potential climbed from 32 copies of the lowest tops. DFT tried 2 of the lowest paths, and a lower one may exist. Moves between sites and conformers are taken to be faster than the step. One calculator jumped between all these structures, which is the likely cause of any warning on its trajectory's energy.", "known_errors": ["Against 15 barriers of small molecules on Ru, Rh, Ir and NiAl, derived from measurements (three are those of functionals that match molecular beams, one of them RPBE), the mean absolute error was 0.41 eV (46% of the mean size) in rev-vdW-DF2, 0.50 (55%) in r²SCAN+rVV10, 0.35 (39%) in optB88-vdW and 0.16 (18%) in RPBE. On average rev-vdW-DF2 put the 7 from the gas 0.56 eV (77%) too low, the 5 splittings on the surface 0.29 eV (31%) too low and the 3 recombinations 0.28 eV (22%) too high. In rev-vdW-DF2, 29 differences between them of over 0.2 eV (0.87 on average) were 58% off, and 86% had the right sign. So rev-vdW-DF2 missed our pass mark (0.2 eV and 25%, with differences under 50% off and 85% right in sign). RPBE met it. Trends between faces are barely tested. No measured case had a halogen, a precursor or a large ligand, or was on Mo or a silicide.", "A random 162 steps were searched again on PET-MAD alone, about three times as hard and from another seed. In rev-vdW-DF2 its top was over 0.1 eV lower (about 14% of a typical barrier) in 24, and that much higher in 11. Only 10 of the lower ones were converged saddles that lead to the products, and those were at most 0.5 eV lower.", "As a test of the program alone, VASP made r²SCAN+rVV10 single points on the same structures for 1099 steps of smaller fragments without spin. Its barriers differed from our DFT code's by a mean 0.004 eV (0.6% of their mean size), and by at most 0.03."], "outcome": "The top is a saddle that was converged on DFT's forces, with a negative curvature along its mode. DFT relaxations from its two sides gave the structures before and after it. Those could stop at 0.05 eV/Å, so either may be a shelf and no true minimum.", "top_above_the_reactants_eV": {"r²SCAN+rVV10": 1.09, "optB88-vdW": 1.2, "RPBE": 1.17}, "reaction_energy_eV": {"rev-vdW-DF2": 0.82, "r²SCAN+rVV10": 0.75, "optB88-vdW": 0.93, "RPBE": 0.84, "range": "0.18 eV, 22% of their mean size (0.18 eV without RPBE)", "signs": "agree"}, "rates": {"about": "By transition-state theory, at kT/h over the highest in free energy of the top and the two sides, with no tunnelling, diffusion or count of equivalent paths. Where two fragments meet, a constant is per site, and is to be multiplied by both coverages. The adsorbate's atoms vibrate harmonically on a rigid slab, with imaginary modes and those under 50 cm⁻¹ raised to that, which understates the entropy of what is loosely bound.", "°C": [200, 300, 400], "forward": {"rev-vdW-DF2_zero_point_change_to_the_top_eV": -0.03, "rev-vdW-DF2_prefactor_over_the_top_at_300_°C_per_s": "2.6e+12", "log10_rate_constant_per_s": {"rev-vdW-DF2": [1.0, 3.0, 4.4], "r²SCAN+rVV10": [1.0, 3.0, 4.5], "optB88-vdW": [-0.1, 2.1, 3.7], "RPBE": [0.2, 2.3, 3.9], "range_without_RPBE": [0.9, 0.8]}}, "backward": {"rev-vdW-DF2_zero_point_change_to_the_top_eV": 0.01, "rev-vdW-DF2_prefactor_over_the_top_at_300_°C_per_s": "2.7e+12", "log10_rate_constant_per_s": {"rev-vdW-DF2": [9.3, 9.9, 10.3], "r²SCAN+rVV10": [8.7, 9.4, 9.8], "optB88-vdW": [9.5, 10.0, 10.4], "RPBE": [8.8, 9.5, 9.9], "range": [0.8, 0.6, 0.6], "range_without_RPBE": [0.8, 0.6, 0.6]}}}, "in_rev-vdW-DF2": {"apart": {"SiF2N(CH3)2*": "N to 1 Si; Si to 1 Co and 1 Si", "SiFN(CH3)2*": "N to 1 Si; Si to 2 Co and 2 Si", "F*": "F to 1 Si"}, "along_the_path": {"before": {"eV_against_the_top_on_the_structures_mesh": -0.48, "parting_Si10–F11_Å": 1.64, "bonded": "N to 1 Co; Si to 2 Co and 1 Si"}, "top": {"eV_against_the_top_on_the_structures_mesh": 0.0, "parting_Si10–F11_Å": 2.19, "bonded": "N to 1 Co; Si to 3 Co and 1 Si; F to 1 Si"}, "after": {"eV_against_the_top_on_the_structures_mesh": -0.1, "parting_Si10–F11_Å": 2.88, "bonded": "N to 1 Co; Si to 3 Co and 1 Si; F to 1 Si"}}, "at_the_top": {"bonds_to_the_slab_Å": {"N5–Co(s)": [2.1], "Si10–Co(s)": [2.21, 2.67, 2.79], "Si10–Si(s)": [2.39], "F11–Si(s)": [1.77]}, "own_bonds_Å": {"C1–N5": 1.48, "N5–C6": 1.49, "N5–Si10": 1.81, "Si10–F11": 2.19, "Si10–F12": 1.62}, "bader_charge_e": -0.43, "bader_charges_e": {"C1": 0.3, "N5": -1.34, "C6": 0.3, "Si10": 1.92, "F11": -0.87, "F12": -0.86}, "work_function_eV": {"clean": 4.79, "with_it": 4.45}, "d_band_centre_of_the_bonded_atoms_when_clean_eV": -1.15, "largest_move_of_a_slab_atom_Å": 0.21, "wavenumbers_cm-1": "153i 81 100 118 144 173 178 197 226 249 257 298 321 404 442 481 600 809 905 1005 1076 1101 1137 1212 1386 1412 1421 1429 1440 1445 2915 2919 2987 2990 3012 3020", "structure_Å": "C1 0.00 0.00 2.68; H2 -0.11 0.48 3.66; H3 0.48 -0.98 2.80; H4 0.64 0.63 2.05; N5 -1.33 -0.19 2.05; C6 -2.15 -1.03 2.96; H7 -2.24 -0.55 3.95; H8 -1.67 -2.01 3.07; H9 -3.16 -1.17 2.54; Si10 -2.20 1.25 1.36; F11 -0.68 2.76 1.79; F12 -2.95 1.93 2.62; Co(s) -1.32 -0.92 0.07; Co(s) -1.90 1.59 -0.80; Si(s) -3.61 -0.07 -0.05; Co(s) -4.42 2.17 -0.04; Si(s) -0.28 3.14 0.11"}}, "run_times": ["a search for a fragment's poses with the learned potential PET-MAD (108 atoms): 1,112 s on 16 vCPUs (Intel Xeon).", "a search for a step's saddles with the learned potential PET-MAD (108 atoms): 1,037 s on 16 vCPUs (AMD EPYC).", "rev-vdW-DF2 search for a saddle and its ends in our DFT code, with the learned potential PET-MAD choosing the steps, 2 runs (108 atoms): 405 to 1,023 s each on 16 vCPUs (AMD EPYC, Intel Xeon).", "rev-vdW-DF2 relaxation of a slab in our DFT code (96 atoms): 26 s on 16 vCPUs (AMD EPYC).", "rev-vdW-DF2 single point on a slab in our DFT code, with a search for lower electronic states, 3 runs (96 to 108 atoms): 18 to 1,106 s each on 16 vCPUs (AMD EPYC, Intel Xeon).", "r²SCAN+rVV10 single point on a slab in our DFT code, with a search for lower electronic states, 2 runs (96 to 108 atoms): 173 to 181 s each on 16 vCPUs (AMD EPYC).", "optB88-vdW single point on a slab in our DFT code, with a search for lower electronic states, 2 runs (96 to 108 atoms): 42 to 61 s each on 16 vCPUs (AMD EPYC).", "RPBE single point on a slab in our DFT code, with a search for lower electronic states, 2 runs (96 to 108 atoms): 36 to 51 s each on 16 vCPUs (AMD EPYC).", "searches for saddles and their ends with a learned potential, and not DFT (108 atoms): 39 s on one shared H100.", "rev-vdW-DF2 force constants of an adsorbate by finite differences in our DFT code, 2 runs (108 atoms): 650 to 953 s each on 16 vCPUs (AMD EPYC, Intel Xeon)."]}